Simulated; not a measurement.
{"formula": "Cs4ReO5", "space_group": "I4", "property": "magnetic ground state among collinear orders", "method": {"name": "r²SCAN+rVV10", "program": "dft", "known_error": "On insulators without a U in our tests, it told rightly whether a magnet has a net moment or is an antiferromagnet in 124 of 135, missed measured ordered moments by 0.4 μB on average, and gave an order to 9 of 22 that really have none. Its competing phases and elements may have used any of our builds. Put on one zero, their energies agreed within 0.13 meV per atom in nine of ten, but about one magnetic run in fifty ended in another state."}, "notes": ["The moments are spins alone, and a site's is that within a sphere whose radius is about 0.4 of its atom's shortest bond. That holds only a third to three quarters of a 4d or 5d ion's spin.", "A label such as O2 counts that element's sites, in the structure's order.", "The values with spin–orbit coupling rest on a further run, with no atom moved and the spins started along c. All the others leave it out.", "Without a U, the gap in r²SCAN+rVV10 of a compound with moments on an open d shell can be several times too narrow.", "The magnetic orders were compared without spin–orbit coupling, which is strong on Re, and can change which is lowest."], "caution": "Some of these results are doubtful; see the notes after them.", "structure": {"cell": {"a": 8.711, "c": 5.968}, "sites": [["Cs", "8c", 0.1022, 0.3035, 0], ["Re", "2a", 0, 0, 0.4507], ["O", "2a", 0, 0, 0.1558], ["O", "8c", 0.0699, 0.1983, 0.5354]], "relaxed_in": "r²SCAN+rVV10", "starting_structure": "a calculated one from the Alexandria database"}, "values": {"magnetic_order": "ferromagnetic", "kind_of_order_is_decided_in_this_method": false, "net_moment_μB_per_formula_unit": 1.0, "magnetisation_T": 0.051, "site_moments_μB": {"Re": 0.33, "O2": 0.05}, "with_spin_orbit": {"sizes_of_spin_moments_μB": {"Re": 0.32}, "net_spin_moment_μB_per_formula_unit": 0.96}, "without_it_on_the_same_k_points": {"sizes_of_spin_moments_μB": {"Re": 0.33}, "net_spin_moment_μB_per_formula_unit": 1.0}, "list_of_orders": [{"order": "spins opposed in none of the Re–Re pairs at 5.97 Å and all at 6.84 Å", "energy_meV_per_magnetic_atom": -0.2}, {"order": "parallel spins", "energy_meV_per_magnetic_atom": 0}, {"order": "spins opposed in all of the Re–Re pairs at 5.97 Å and half at 6.84 Å", "energy_meV_per_magnetic_atom": 0.1}, {"order": "spins opposed in none of the Re–Re pairs at 5.97 Å and half at 6.84 Å", "energy_meV_per_magnetic_atom": 0.5}]}, "ground_state": {"method": "r²SCAN+rVV10", "program": "dft", "energy_above_hull_meV_per_atom": 45}, "notes_on_the_results": {"notes": ["By their coarse meshes of k-points, the list's energies can be several meV off.", "The lowest orders that were compared lie within 1 meV per magnetic atom of each other, so in this method the crystal would order only below about 10 K, if at all, unless other pairs of spins couple more strongly.", "The magnetic order is undecided, since the lowest states are too close to rank with confidence. One of them has opposed spins and no net moment, and the values are for another.", "No state is clearly lower than this one, of those found from five collinear starts. The list's distances and energies, per Re, are from rougher runs with fewer k-points, on the structure relaxed from parallel spins. With the full k-points, and relaxed only where that promised a gain, the best other state lies 0.2 meV per Re lower. That is so slight that parallel spins are shown by convention. The gap depends on the order: in r²SCAN+rVV10 and on the same k-points, another state, with opposed spins and no net moment, has a gap that is 0.09 eV wider. The list leaves out the state without moments, which lies at +274."]}}